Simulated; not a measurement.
{"step": "SiH2CH3* → CH3* + SiH2*", "face": "δ-Ni₂Si(100)", "about": "Part of a network of reactions for the thermal atomic layer deposition of Ni2Si on itself. The slab was cut from the crystal at rev-vdW-DF2's lattice (a = 5.016, b = 3.715, c = 7.040 Å), and is 6.9 Å thick, with its lowest 44% of atoms held and Ni outermost. In rev-vdW-DF2 it had the lowest surface energy, by only 1 to 3%, of 57 endings of 9 low-index faces that aren't polar, each in its smallest cell, at chemical potentials midway between those of the film's equilibria with its two neighbouring solids. In rev-vdW-DF2's tests of this slab with Cl, CO and an adatom, a finer k-mesh than the energies' moved an energy of adsorption by up to 0.007 eV (0.5%), a wider cell (where the site was the same) by 0.009 eV (0.7%), and more held layers by 0.07 eV (5.0%), where the percentages are of those energies' mean size. The film is taken to be this form of the crystal, though it may grow in another, or be amorphous.", "method": "Plane-wave PAW DFT in our DFT code. rev-vdW-DF2 made the structures and vibrations, from starts that learned potentials proposed, and r²SCAN+rVV10, optB88-vdW and RPBE are single points on those structures. optB88-vdW is close kin to rev-vdW-DF2, so their agreement shows little, and RPBE has no dispersion, so it binds large fragments too weakly. A star marks what is adsorbed. Each fragment is alone in its cell on a clean face, where a film that grows is crowded and rough. Energies are electronic, with no zero-point energy unless they say so. The slab is Ni48Si24, with its lowest 32 atoms held, in a cell of 1.05 nm² by 22.5 Å, with a dipole correction. Its k-mesh is 2×2 shifted for structures and 3×3 for energies, which are extrapolated from a Gaussian smearing of 0.2 eV. Each energy had a search for lower electronic states. rev-vdW-DF2's also tested for a magnet, and the other methods have spin only where it found one. Wavenumbers are with the slab held still, so by the reduced mass the stretch of a bond to one of its atoms is too low, by up to about half where that atom is much the lighter. Reactants and products are each at their lowest found, and apart, from runs that aren't among those timed here. Atoms count as bonded within 1.22 times the sum of their covalent radii plus 0.1 Å, and hollows of different stacking aren't told apart.", "search": "The learned potential PET-MAD began 18 scans and 40 guesses with the bonds half made, and refined the lowest, which it also tried at 24 other places. Another learned potential climbed from 32 copies of the lowest tops. DFT tried 1 of the lowest paths, and a lower one may exist. Moves between sites and conformers are taken to be faster than the step. One calculator jumped between all these structures, which is the likely cause of any warning on its trajectory's energy.", "known_errors": ["Against 15 barriers of small molecules on Ru, Rh, Ir and NiAl, derived from measurements (three are those of functionals that match molecular beams, one of them RPBE), the mean absolute error was 0.41 eV (46% of the mean size) in rev-vdW-DF2, 0.50 (55%) in r²SCAN+rVV10, 0.35 (39%) in optB88-vdW and 0.16 (18%) in RPBE. On average rev-vdW-DF2 put the 7 from the gas 0.56 eV (77%) too low, the 5 splittings on the surface 0.29 eV (31%) too low and the 3 recombinations 0.28 eV (22%) too high. In rev-vdW-DF2, 29 differences between them of over 0.2 eV (0.87 on average) were 58% off, and 86% had the right sign. So rev-vdW-DF2 missed our pass mark (0.2 eV and 25%, with differences under 50% off and 85% right in sign). RPBE met it. Trends between faces are barely tested. No measured case had a halogen, a precursor or a large ligand, or was on Mo or a silicide.", "A random 162 steps were searched again on PET-MAD alone, about three times as hard and from another seed. In rev-vdW-DF2 its top was over 0.1 eV lower (about 14% of a typical barrier) in 24, and that much higher in 11. Only 10 of the lower ones were converged saddles that lead to the products, and those were at most 0.5 eV lower.", "As a test of the program alone, VASP made r²SCAN+rVV10 single points on the same structures for 1099 steps of smaller fragments without spin. Its barriers differed from our DFT code's by a mean 0.004 eV (0.6% of their mean size), and by at most 0.03."], "outcome": "The top is a saddle that was converged on DFT's forces, with a negative curvature along its mode. DFT relaxations from its two sides gave the structures before and after it. Those could stop at 0.05 eV/Å, so either may be a shelf and no true minimum.", "top_above_the_reactants_eV": {"rev-vdW-DF2": 1.04, "r²SCAN+rVV10": 1.11, "optB88-vdW": 1.07, "RPBE": 1.11, "range": "0.07 eV, 6% of their mean size (0.07 eV without RPBE)"}, "reaction_energy_eV": {"rev-vdW-DF2": 0.79, "r²SCAN+rVV10": 0.82, "optB88-vdW": 0.8, "RPBE": 0.91, "range": "0.12 eV, 14% of their mean size (0.03 eV without RPBE)", "signs": "agree"}, "rates": {"about": "By transition-state theory, at kT/h over the highest in free energy of the top and the two sides, with no tunnelling, diffusion or count of equivalent paths. Where two fragments meet, a constant is per site, and is to be multiplied by both coverages. The adsorbate's atoms vibrate harmonically on a rigid slab, with imaginary modes and those under 50 cm⁻¹ raised to that, which understates the entropy of what is loosely bound.", "°C": [200, 300, 400], "forward": {"rev-vdW-DF2_zero_point_change_to_the_top_eV": -0.05, "rev-vdW-DF2_prefactor_over_the_top_at_300_°C_per_s": "1.7e+12", "log10_rate_constant_per_s": {"rev-vdW-DF2": [1.6, 3.5, 4.8], "r²SCAN+rVV10": [0.9, 2.9, 4.4], "optB88-vdW": [1.3, 3.3, 4.6], "RPBE": [0.9, 2.9, 4.3], "range": [0.7, 0.6, 0.5], "range_without_RPBE": [0.7, 0.6, 0.4]}}, "backward": {"rev-vdW-DF2_zero_point_change_to_the_top_eV": -0.01, "rev-vdW-DF2_prefactor_over_the_top_at_300_°C_per_s": "6.0e+12", "log10_rate_constant_per_s": {"rev-vdW-DF2": [10.3, 10.7, 11.1], "r²SCAN+rVV10": [9.8, 10.3, 10.7], "optB88-vdW": [10.0, 10.6, 10.9], "RPBE": [10.7, 11.1, 11.4], "range": [0.9, 0.8, 0.7], "range_without_RPBE": [0.5, 0.4, 0.4]}}}, "in_rev-vdW-DF2": {"apart": {"SiH2CH3*": "Si to 3 Ni; H to 1 Ni (×2)", "CH3*": "C to 1 Ni and 1 Si; H to 1 Ni", "SiH2*": "Si to 3 Ni and 2 Si; H to 1 Ni"}, "along_the_path": {"before": {"eV_against_the_top_on_the_structures_mesh": -0.64, "parting_C1–Si5_Å": 1.94, "bonded": "C to 1 Ni; Si to 3 Ni; H to 1 Ni"}, "top": {"eV_against_the_top_on_the_structures_mesh": 0.0, "parting_C1–Si5_Å": 2.79, "bonded": "C to 1 Ni; Si to 3 Ni and 2 Si; H to 1 Ni"}, "after": {"eV_against_the_top_on_the_structures_mesh": -0.07, "parting_C1–Si5_Å": 3.11, "bonded": "C to 2 Ni; H to 1 Ni (×2); Si to 3 Ni and 2 Si"}}, "at_the_top": {"bonds_to_the_slab_Å": {"C1–Ni(s)": [2.0], "Si5–Ni(s)": [2.2, 2.23, 2.4], "Si5–Si(s)": [2.87, 2.9], "H6–Ni(s)": [1.62]}, "own_bonds_Å": {"C1–H2": 1.1, "C1–H3": 1.12, "C1–H4": 1.1, "Si5–H6": 1.68, "Si5–H7": 1.5}, "bader_charge_e": 0.13, "bader_charges_e": {"C1": -0.25, "H2": 0.03, "H3": -0.02, "H4": 0.0, "Si5": 1.48, "H6": -0.49, "H7": -0.62}, "work_function_eV": {"clean": 4.95, "with_it": 4.73}, "d_band_centre_of_the_bonded_atoms_when_clean_eV": -1.52, "largest_move_of_a_slab_atom_Å": 0.4, "wavenumbers_cm-1": "124i 114 143 212 286 312 420 474 523 632 669 713 1111 1182 1342 1387 1519 2117 2695 2942 3013", "structure_Å": "C1 0.00 0.00 1.79; H2 -0.90 0.37 2.30; H3 0.66 0.89 1.59; H4 0.59 -0.62 2.48; Si5 -0.09 -2.68 1.03; H6 1.50 -2.80 1.55; H7 -0.81 -3.39 2.13; Ni(s) -0.75 -0.79 0.11; Ni(s) -0.23 -2.78 -1.37; Si(s) 0.31 -4.96 -0.66; Si(s) -2.42 -2.36 -0.66; Ni(s) 1.82 -3.28 0.04"}}, "run_times": ["a search for a fragment's poses with the learned potential PET-MAD (79 atoms): 317 s on 16 vCPUs (Intel Xeon).", "a search for a step's saddles with the learned potential PET-MAD (79 atoms): 1,780 s on 16 vCPUs (Intel Xeon).", "rev-vdW-DF2 search for a saddle and its ends in our DFT code, with the learned potential PET-MAD choosing the steps (79 atoms): 253 s on 16 vCPUs (AMD EPYC).", "rev-vdW-DF2 relaxation of a slab in our DFT code (72 atoms): 23 s on 16 vCPUs (AMD EPYC).", "rev-vdW-DF2 single point on a slab in our DFT code, with a search for lower electronic states, 3 runs (72 to 79 atoms): 21 to 782 s each on 16 vCPUs (AMD EPYC, Intel Xeon).", "r²SCAN+rVV10 single point on a slab in our DFT code, with a search for lower electronic states, 2 runs (72 to 79 atoms): 89 to 384 s each on 16 vCPUs (AMD EPYC, Intel Xeon).", "optB88-vdW single point on a slab in our DFT code, with a search for lower electronic states, 2 runs (72 to 79 atoms): 32 to 41 s each on 16 vCPUs (AMD EPYC).", "RPBE single point on a slab in our DFT code, with a search for lower electronic states, 2 runs (72 to 79 atoms): 26 to 47 s each on 16 vCPUs (AMD EPYC, Intel Xeon).", "searches for saddles and their ends with a learned potential, and not DFT (79 atoms): 9 s on one shared H100.", "rev-vdW-DF2 force constants of an adsorbate by finite differences in our DFT code, 2 runs (79 atoms): 165 to 424 s each on 16 vCPUs (AMD EPYC, Intel Xeon)."]}